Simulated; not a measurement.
{"material": "amorphous Hf₀.₈Al₀.₂O₁.₁₆N₀.₅ on GaN", "family": "amorphous insulators on GaN and silicon carbide", "design": {"channel": "GaN", "host": "Hf", "guest": "Al", "share": 0.2, "nitrogen": 0.3}, "what": "one periodic stack of amorphous Hf₀.₈Al₀.₂O₁.₁₆N₀.₅ and GaN(0001), with two interfaces", "formula": "Al8Ga120Hf32H18N142O52", "method": "Quenched from the melt with the learned potential PET-MAD, and partly relaxed in r²SCAN with the channel's inner planes held. The barriers use this stack's line-up, HSE06 edges for the channel, and dielectric-dependent PBE0 edges for the vibrating glass. The channel is two mirrored halves, whose backs are capped with hydrogen and face each other across a gap.", "check_against_measurements": {"summary": "Barriers for holes were compared with 18 photoemission values from three groups, mostly of simple oxides on GaN. A change of insulator within one group's values was 0.63 eV off, against 1.03 eV for predicting no change, but among the metal oxides alone it was hardly better than predicting no change. Barriers for electrons failed the same check (1.6 eV off, no better than no change), and oxynitrides, the interface's own dipole and the other properties are unchecked.", "properties": {"barrier for holes": {"bar": "missed, with an error in a change of 0.63 eV, where 0.5 was allowed and predicting no change gives 1.03", "least_change_taken_as_resolved": "0.65 eV"}}, "failed": {"barrier for electrons": "an error in a change of 1.63 eV, against a bar of 0.50 and 1.60 for predicting no change"}}, "known_limit": "Against 12 measured cases on GaN and SiC, ten of this method's conduction edges were within about 0.8 eV, as often high as low. MgO's was about 3 eV too low, and that of an oxide of Al and Ti 1.5 eV too high. So a change in the barrier for electrons between insulators was no better than predicting none.", "caveats": ["By our own rule, a cell is partly crystallised if its cations' strongest Bragg peak is over half a perfect crystal's. Glassy ones have 0.15 to 0.4 of it, and some lie between.", "The hybrid's gaps of these glasses can miss those of real films by about 2 eV either way. Silica's is 9.9 eV against a measured 8.9 (Afanas'ev and Stesmans, 2000), and MgO's barriers on GaN are 2.3 eV for holes and 0.1 for electrons, against a measured 1.2 and 2.8 (Supardan and colleagues, 2019)."], "against_photoemission": "This very pair wasn't compared. In the check's HfO₂ on GaN, the barrier for holes is 0.31 eV above the median of 2 series of measurements (whose values span 1.3 eV). Nitrogen moves the valence edge, and this design may miss by another amount.", "quench_ps": 13.8, "partly_crystallised": false, "strongest_bragg_peak_of_the_cations": 0.321, "barriers_ev": {"electrons": 0.749, "holes": 0.415}, "r2scan_gap_at_one_k_point_ev": 2.274, "largest_force_left_ev_angstrom": 0.069, "structure_from_learned_potential": {"lattice_angstrom": [[9.567, 5.524, 0.0], [-9.567, 5.524, 0.0], [0.0, 0.0, 44.21]], "sites_fractional": [["Ga", 0.0007, 0.4981, 0.6343], ["Ga", 0.1673, 0.8324, 0.6352], ["Ga", 0.0017, 0.9984, 0.636], ["Ga", 0.1714, 0.3365, 0.6341], ["Ga", 0.3307, 0.6651, 0.6337], ["Ga", 0.3338, 0.1656, 0.6369], ["Ga", 0.5, 0.4976, 0.6361], ["Ga", 0.6651, 0.8333, 0.6338], ["Ga", 0.4996, 0.9968, 0.6339], ["Ga", 0.6638, 0.3285, 0.6332], ["Ga", 0.8333, 0.6682, 0.6334], ["Ga", 0.8403, 0.1661, 0.6344], ["N", 0.1659, 0.667, 0.6196], ["N", 0.3343, 0.9998, 0.6213], ["N", 0.1697, 0.1663, 0.6207], ["N", 0.337, 0.5026, 0.6202], ["N", 0.4981, 0.8323, 0.6197], ["N", 0.4981, 0.3295, 0.6204], ["N", 0.6656, 0.6663, 0.6201], ["N", 0.8343, 0.9965, 0.62], ["N", 0.6678, 0.1626, 0.6207], ["N", 0.8308, 0.4978, 0.6204], ["N", 0.0021, 0.8326, 0.6204], ["N", 0.0028, 0.3342, 0.6194], ["Ga", 0.1665, 0.667, 0.5757], ["Ga", 0.3332, 0.0004, 0.5763], ["Ga", 0.1674, 0.1665, 0.5765], ["Ga", 0.3341, 0.5002, 0.576], ["Ga", 0.4998, 0.8331, 0.5755], ["Ga", 0.4991, 0.3326, 0.5762], ["Ga", 0.6661, 0.6663, 0.576], ["Ga", 0.8338, 0.9994, 0.576], ["Ga", 0.6671, 0.166, 0.5759], ["Ga", 0.8332, 0.4999, 0.5759], ["Ga", 0.0006, 0.8337, 0.5761], ["Ga", 0.0006, 0.3336, 0.5757], ["N", 0.0, 0.5, 0.5614], ["N", 0.1667, 0.8333, 0.5614], ["N", 0.0, 0.0, 0.5614], ["N", 0.1667, 0.3333, 0.5614], ["N", 0.3333, 0.6667, 0.5614], ["N", 0.3333, 0.1667, 0.5614], ["N", 0.5, 0.5, 0.5614], ["N", 0.6667, 0.8333, 0.5614], ["N", 0.5, 0.0, 0.5614], ["N", 0.6667, 0.3333, 0.5614], ["N", 0.8333, 0.6667, 0.5614], ["N", 0.8333, 0.1667, 0.5614], ["Ga", 0.0, 0.5, 0.5172], ["Ga", 0.1667, 0.8333, 0.5172], ["Ga", 0.0, 0.0, 0.5172], ["Ga", 0.1667, 0.3333, 0.5172], ["Ga", 0.3333, 0.6667, 0.5172], ["Ga", 0.3333, 0.1667, 0.5172], ["Ga", 0.5, 0.5, 0.5172], ["Ga", 0.6667, 0.8333, 0.5172], ["Ga", 0.5, 0.0, 0.5172], ["Ga", 0.6667, 0.3333, 0.5172], ["Ga", 0.8333, 0.6667, 0.5172], ["Ga", 0.8333, 0.1667, 0.5172], ["N", 0.1667, 0.6667, 0.5027], ["N", 0.3333, 1.0, 0.5027], ["N", 0.1667, 0.1667, 0.5027], ["N", 0.3333, 0.5, 0.5027], ["N", 0.5, 0.8333, 0.5027], ["N", 0.5, 0.3333, 0.5027], ["N", 0.6667, 0.6667, 0.5027], ["N", 0.8333, 1.0, 0.5027], ["N", 0.6667, 0.1667, 0.5027], ["N", 0.8333, 0.5, 0.5027], ["N", 0.0, 0.8333, 0.5027], ["N", 1.0, 0.3333, 0.5027], ["Ga", 0.1667, 0.6667, 0.4584], ["Ga", 0.3333, 1.0, 0.4584], ["Ga", 0.1667, 0.1667, 0.4584], ["Ga", 0.3333, 0.5, 0.4584], ["Ga", 0.5, 0.8333, 0.4584], ["Ga", 0.5, 0.3333, 0.4584], ["Ga", 0.6667, 0.6667, 0.4584], ["Ga", 0.8333, 1.0, 0.4584], ["Ga", 0.6667, 0.1667, 0.4584], ["Ga", 0.8333, 0.5, 0.4584], ["Ga", 0.0, 0.8333, 0.4584], ["Ga", 1.0, 0.3333, 0.4584], ["N", 0.0, 0.5, 0.4439], ["N", 0.1667, 0.8333, 0.4439], ["N", 0.0, 0.0, 0.4439], ["N", 0.1667, 0.3333, 0.4439], ["N", 0.3333, 0.6667, 0.4439], ["N", 0.3333, 0.1667, 0.4439], ["N", 0.5, 0.5, 0.4439], ["N", 0.6667, 0.8333, 0.4439], ["N", 0.5, 0.0, 0.4439], ["N", 0.6667, 0.3333, 0.4439], ["N", 0.8333, 0.6667, 0.4439], ["N", 0.8333, 0.1667, 0.4439], ["Ga", 0.0, 0.5, 0.3997], ["Ga", 0.1667, 0.8333, 0.3997], ["Ga", 0.0, 0.0, 0.3997], ["Ga", 0.1667, 0.3333, 0.3997], ["Ga", 0.3333, 0.6667, 0.3997], ["Ga", 0.3333, 0.1667, 0.3997], ["Ga", 0.5, 0.5, 0.3997], ["Ga", 0.6667, 0.8333, 0.3997], ["Ga", 0.5, 0.0, 0.3997], ["Ga", 0.6667, 0.3333, 0.3997], ["Ga", 0.8333, 0.6667, 0.3997], ["Ga", 0.8333, 0.1667, 0.3997], ["N", 0.1667, 0.6667, 0.3852], ["N", 0.3333, 1.0, 0.3852], ["N", 0.1667, 0.1667, 0.3852], ["N", 0.3333, 0.5, 0.3852], ["N", 0.5, 0.8333, 0.3852], ["N", 0.5, 0.3333, 0.3852], ["N", 0.6667, 0.6667, 0.3852], ["N", 0.8333, 1.0, 0.3852], ["N", 0.6667, 0.1667, 0.3852], ["N", 0.8333, 0.5, 0.3852], ["N", 0.0, 0.8333, 0.3852], ["N", 1.0, 0.3333, 0.3852], ["H", 0.3333, 1.0, 0.3621], ["H", 0.1667, 0.1667, 0.3621], ["H", 0.3333, 0.5, 0.3621], ["H", 0.5, 0.8333, 0.3621], ["H", 0.6667, 0.6667, 0.3621], ["H", 0.6667, 0.1667, 0.3621], ["H", 0.8333, 0.5, 0.3621], ["H", 0.0, 0.8333, 0.3621], ["H", 1.0, 0.3333, 0.3621], ["Ga", 0.9986, 0.5032, 0.9988], ["Ga", 0.1661, 0.8401, 0.0019], ["Ga", 0.999, 0.0056, 0.999], ["Ga", 0.1659, 0.3357, 0.9994], ["Ga", 0.3325, 0.669, 0.0028], ["Ga", 0.3335, 0.1716, 0.999], ["Ga", 0.498, 0.5, 0.0007], ["Ga", 0.6659, 0.8367, 0.9994], ["Ga", 0.5002, 0.0031, 0.0004], ["Ga", 0.666, 0.3363, 0.0002], ["Ga", 0.8319, 0.6712, 0.0017], ["Ga", 0.8345, 0.1719, 0.9993], ["N", 0.165, 0.6709, 0.0145], ["N", 0.3345, 0.0047, 0.0144], ["N", 0.166, 0.1692, 0.0145], ["N", 0.3313, 0.5012, 0.015], ["N", 0.4998, 0.8371, 0.0147], ["N", 0.4996, 0.3347, 0.0151], ["N", 0.6636, 0.6696, 0.0151], ["N", 0.8323, 0.004, 0.014], ["N", 0.6674, 0.1697, 0.0142], ["N", 0.8328, 0.5033, 0.0145], ["N", 0.9988, 0.8385, 0.0146], ["N", 0.0007, 0.3376, 0.014], ["Ga", 0.1658, 0.6667, 0.0589], ["Ga", 0.3341, 0.0013, 0.0588], ["Ga", 0.1667, 0.1669, 0.0584], ["Ga", 0.3329, 0.4993, 0.059], ["Ga", 0.5008, 0.8343, 0.059], ["Ga", 0.4999, 0.3332, 0.0589], ["Ga", 0.6659, 0.667, 0.0589], ["Ga", 0.8335, 0.0007, 0.0583], ["Ga", 0.6673, 0.1672, 0.0586], ["Ga", 0.8334, 0.5002, 0.0587], ["Ga", 0.9997, 0.8344, 0.0589], ["Ga", 0.0003, 0.3338, 0.0583], ["N", 0.0, 0.5, 0.0732], ["N", 0.1667, 0.8333, 0.0732], ["N", 0.0, 0.0, 0.0732], ["N", 0.1667, 0.3333, 0.0732], ["N", 0.3333, 0.6667, 0.0732], ["N", 0.3333, 0.1667, 0.0732], ["N", 0.5, 0.5, 0.0732], ["N", 0.6667, 0.8333, 0.0732], ["N", 0.5, 0.0, 0.0732], ["N", 0.6667, 0.3333, 0.0732], ["N", 0.8333, 0.6667, 0.0732], ["N", 0.8333, 0.1667, 0.0732], ["Ga", 0.0, 0.5, 0.1175], ["Ga", 0.1667, 0.8333, 0.1175], ["Ga", 0.0, 0.0, 0.1175], ["Ga", 0.1667, 0.3333, 0.1175], ["Ga", 0.3333, 0.6667, 0.1175], ["Ga", 0.3333, 0.1667, 0.1175], ["Ga", 0.5, 0.5, 0.1175], ["Ga", 0.6667, 0.8333, 0.1175], ["Ga", 0.5, 0.0, 0.1175], ["Ga", 0.6667, 0.3333, 0.1175], ["Ga", 0.8333, 0.6667, 0.1175], ["Ga", 0.8333, 0.1667, 0.1175], ["N", 0.1667, 0.6667, 0.132], ["N", 0.3333, 1.0, 0.132], ["N", 0.1667, 0.1667, 0.132], ["N", 0.3333, 0.5, 0.132], ["N", 0.5, 0.8333, 0.132], ["N", 0.5, 0.3333, 0.132], ["N", 0.6667, 0.6667, 0.132], ["N", 0.8333, 1.0, 0.132], ["N", 0.6667, 0.1667, 0.132], ["N", 0.8333, 0.5, 0.132], ["N", 0.0, 0.8333, 0.132], ["N", 1.0, 0.3333, 0.132], ["Ga", 0.1667, 0.6667, 0.1762], ["Ga", 0.3333, 1.0, 0.1762], ["Ga", 0.1667, 0.1667, 0.1762], ["Ga", 0.3333, 0.5, 0.1762], ["Ga", 0.5, 0.8333, 0.1762], ["Ga", 0.5, 0.3333, 0.1762], ["Ga", 0.6667, 0.6667, 0.1762], ["Ga", 0.8333, 1.0, 0.1762], ["Ga", 0.6667, 0.1667, 0.1762], ["Ga", 0.8333, 0.5, 0.1762], ["Ga", 0.0, 0.8333, 0.1762], ["Ga", 1.0, 0.3333, 0.1762], ["N", 0.0, 0.5, 0.1907], ["N", 0.1667, 0.8333, 0.1907], ["N", 0.0, 0.0, 0.1907], ["N", 0.1667, 0.3333, 0.1907], ["N", 0.3333, 0.6667, 0.1907], ["N", 0.3333, 0.1667, 0.1907], ["N", 0.5, 0.5, 0.1907], ["N", 0.6667, 0.8333, 0.1907], ["N", 0.5, 0.0, 0.1907], ["N", 0.6667, 0.3333, 0.1907], ["N", 0.8333, 0.6667, 0.1907], ["N", 0.8333, 0.1667, 0.1907], ["Ga", 0.0, 0.5, 0.235], ["Ga", 0.1667, 0.8333, 0.235], ["Ga", 0.0, 0.0, 0.235], ["Ga", 0.1667, 0.3333, 0.235], ["Ga", 0.3333, 0.6667, 0.235], ["Ga", 0.3333, 0.1667, 0.235], ["Ga", 0.5, 0.5, 0.235], ["Ga", 0.6667, 0.8333, 0.235], ["Ga", 0.5, 0.0, 0.235], ["Ga", 0.6667, 0.3333, 0.235], ["Ga", 0.8333, 0.6667, 0.235], ["Ga", 0.8333, 0.1667, 0.235], ["N", 0.1667, 0.6667, 0.2495], ["N", 0.3333, 1.0, 0.2495], ["N", 0.1667, 0.1667, 0.2495], ["N", 0.3333, 0.5, 0.2495], ["N", 0.5, 0.8333, 0.2495], ["N", 0.5, 0.3333, 0.2495], ["N", 0.6667, 0.6667, 0.2495], ["N", 0.8333, 1.0, 0.2495], ["N", 0.6667, 0.1667, 0.2495], ["N", 0.8333, 0.5, 0.2495], ["N", 0.0, 0.8333, 0.2495], ["N", 1.0, 0.3333, 0.2495], ["H", 0.3333, 1.0, 0.2725], ["H", 0.1667, 0.1667, 0.2725], ["H", 0.3333, 0.5, 0.2725], ["H", 0.5, 0.8333, 0.2725], ["H", 0.6667, 0.6667, 0.2725], ["H", 0.6667, 0.1667, 0.2725], ["H", 0.8333, 0.5, 0.2725], ["H", 0.0, 0.8333, 0.2725], ["H", 1.0, 0.3333, 0.2725], ["O", 0.323, 0.6876, 0.6759], ["O", 0.3635, 0.8033, 0.8419], ["O", 0.4981, 0.9833, 0.6802], ["N", 0.8223, 0.8117, 0.7326], ["O", 0.9681, 0.2123, 0.7381], ["Hf", 0.4815, 0.3398, 0.7076], ["O", 0.3438, 0.3644, 0.8503], ["Hf", 0.3226, 0.5126, 0.7503], ["O", 0.7084, 0.0259, 0.8443], ["O", 0.812, 0.6801, 0.9597], ["N", 0.0032, 0.5217, 0.6764], ["O", 0.7987, 0.3251, 0.7293], ["O", 0.8288, 0.6716, 0.6764], ["Hf", 0.8227, 0.6429, 0.7566], ["O", 0.5074, 0.1498, 0.7264], ["O", 0.5004, 0.6562, 0.8531], ["Hf", 0.3304, 0.6463, 0.8769], ["Hf", 0.154, 0.6589, 0.7018], ["Hf", 0.6152, 0.6798, 0.8168], ["O", 0.2191, 0.7371, 0.7875], ["O", 0.9965, 0.8263, 0.7811], ["N", 0.6802, 0.0161, 0.7369], ["N", 0.9962, 0.0087, 0.9556], ["Hf", 0.332, 0.2175, 0.8777], ["O", 0.1145, 0.8488, 0.8432], ["Hf", 0.623, 0.1595, 0.7653], ["O", 0.9733, 0.8331, 0.9036], ["Hf", 0.4837, 0.6589, 0.9362], ["Hf", 0.8377, 0.673, 0.8764], ["O", 0.6379, 0.5233, 0.8493], ["Al", 0.5133, 0.5292, 0.8771], ["O", 0.8076, 0.2239, 0.7847], ["O", 0.3546, 0.3633, 0.7364], ["N", 0.4933, 0.6826, 0.7269], ["O", 0.3274, 0.0376, 0.9022], ["N", 0.6674, 0.3382, 0.9565], ["Hf", 0.9634, 0.379, 0.7615], ["Al", 0.4761, 0.8043, 0.6964], ["O", 0.1872, 0.8492, 0.6785], ["O", 0.1533, 0.5223, 0.7339], ["O", 0.9817, 0.6653, 0.7246], ["Hf", 0.0323, 0.1838, 0.6964], ["N", 0.4319, 0.6474, 0.7891], ["Al", 0.3025, 0.8974, 0.7615], ["Hf", 0.0019, 0.1822, 0.9278], ["N", 0.9014, 0.5219, 0.7838], ["N", 0.1786, 0.1844, 0.9073], ["O", 0.9753, 0.0567, 0.7917], ["O", 0.6241, 0.8126, 0.6756], ["Hf", 0.7373, 0.4389, 0.818], ["O", 0.2678, 0.0109, 0.7848], ["O", 0.5124, 0.0199, 0.9574], ["Hf", 0.6975, 0.1501, 0.7], ["Hf", 0.0419, 0.7146, 0.8078], ["Hf", 0.6703, 0.5156, 0.9367], ["O", 0.9598, 0.3151, 0.9015], ["O", 0.9002, 0.6013, 0.8409], ["Hf", 0.6416, 0.9839, 0.9262], ["O", 0.0672, 0.0474, 0.7394], ["O", 0.8458, 0.1922, 0.9565], ["O", 0.8028, 0.805, 0.8425], ["Al", 0.3218, 0.3404, 0.9373], ["N", 0.4857, 0.4905, 0.9577], ["N", 0.6624, 0.1683, 0.9054], ["N", 0.8545, 0.1635, 0.6768], ["N", 0.6576, 0.8404, 0.9563], ["O", 0.7085, 0.8732, 0.7905], ["O", 0.2239, 0.9382, 0.7296], ["O", 0.2401, 0.206, 0.8011], ["O", 0.1698, 0.3261, 0.9571], ["Hf", 0.0263, 0.8829, 0.7099], ["O", 0.3297, 0.6731, 0.9597], ["Hf", 0.8004, 0.1951, 0.8702], ["O", 0.3606, 0.1568, 0.6799], ["O", 0.1443, 0.4, 0.7838], ["Hf", 0.5076, 0.1724, 0.9331], ["Al", 0.3735, 0.1598, 0.8073], ["O", 0.6702, 0.3139, 0.6767], ["Hf", 0.1734, 0.3296, 0.8238], ["N", 0.0034, 0.5153, 0.956], ["Al", 0.1217, 0.0386, 0.778], ["Hf", 0.1709, 0.6849, 0.9395], ["Hf", 0.2775, 0.8935, 0.8661], ["Hf", 0.8521, 0.9956, 0.8288], ["O", 0.3708, 0.8276, 0.7302], ["N", 0.6761, 0.506, 0.7268], ["N", 0.6675, 0.6564, 0.9047], ["Hf", 0.8594, 0.0031, 0.7528], ["O", 0.17, 0.8491, 0.9584], ["O", 0.2174, 0.5307, 0.8378], ["N", 0.5155, 0.487, 0.6779], ["O", 0.1784, 0.3387, 0.6756], ["O", 0.4773, 0.9682, 0.7793], ["Hf", 0.8239, 0.4953, 0.6962], ["Al", 0.3099, 0.6766, 0.8121], ["Hf", 0.8458, 0.3655, 0.931], ["O", 0.4907, 0.3433, 0.9046], ["O", 0.5535, 0.2596, 0.7955], ["Hf", 0.8271, 0.8518, 0.9306], ["O", 0.6852, 0.5795, 0.7917], ["N", 0.0162, 0.0045, 0.6783], ["Hf", 0.536, 0.8317, 0.76], ["N", 0.8262, 0.0159, 0.9066], ["N", 0.361, 0.51, 0.9039], ["N", 0.3318, 0.174, 0.9559], ["O", 0.4908, 0.8119, 0.9052], ["O", 0.7654, 0.3173, 0.8451], ["Al", 0.3562, 0.01, 0.6997], ["O", 0.3652, 0.1055, 0.8453], ["Hf", 0.1632, 0.0112, 0.9334], ["O", 0.8159, 0.5122, 0.9054], ["O", 0.9939, 0.1957, 0.8447], ["N", 0.204, 0.7183, 0.8949], ["Hf", 0.6513, 0.6674, 0.7013]]}, "structure_after_r2scan": {"lattice_angstrom": [[9.567, 5.524, 0.0], [-9.567, 5.524, 0.0], [0.0, 0.0, 44.21]], "sites_fractional": [["Ga", 0.0012, 0.4966, 0.6344], ["Ga", 0.1679, 0.8305, 0.6353], ["Ga", 0.0022, 0.9965, 0.636], ["Ga", 0.1712, 0.3341, 0.6342], ["Ga", 0.3312, 0.6635, 0.6336], ["Ga", 0.3342, 0.1633, 0.6368], ["Ga", 0.5004, 0.4954, 0.6363], ["Ga", 0.6652, 0.8313, 0.6339], ["Ga", 0.4997, 0.9946, 0.6342], ["Ga", 0.664, 0.3263, 0.6333], ["Ga", 0.8335, 0.6664, 0.6335], ["Ga", 0.841, 0.1641, 0.6345], ["N", 0.1665, 0.6656, 0.6195], ["N", 0.3349, 0.9978, 0.6211], ["N", 0.1703, 0.1645, 0.6206], ["N", 0.3372, 0.5007, 0.6203], ["N", 0.4985, 0.8308, 0.6197], ["N", 0.4984, 0.3275, 0.6203], ["N", 0.666, 0.6647, 0.6201], ["N", 0.8345, 0.9943, 0.6199], ["N", 0.668, 0.1605, 0.6207], ["N", 0.8309, 0.4961, 0.6204], ["N", 0.0027, 0.8307, 0.6204], ["N", 0.0033, 0.3327, 0.6193], ["Ga", 0.1665, 0.6669, 0.5758], ["Ga", 0.3334, 0.0002, 0.5764], ["Ga", 0.1674, 0.1663, 0.5765], ["Ga", 0.334, 0.5001, 0.5761], ["Ga", 0.4999, 0.8331, 0.5756], ["Ga", 0.499, 0.3325, 0.5763], ["Ga", 0.6662, 0.6662, 0.5761], ["Ga", 0.8338, 0.9992, 0.5761], ["Ga", 0.667, 0.1657, 0.5761], ["Ga", 0.8332, 0.4998, 0.576], ["Ga", 0.0006, 0.8336, 0.5762], ["Ga", 0.0007, 0.3335, 0.5758], ["N", 0.0, 0.5, 0.5614], ["N", 0.1667, 0.8333, 0.5614], ["N", 0.0, 0.0, 0.5614], ["N", 0.1667, 0.3333, 0.5614], ["N", 0.3333, 0.6667, 0.5614], ["N", 0.3333, 0.1667, 0.5614], ["N", 0.5, 0.5, 0.5614], ["N", 0.6667, 0.8333, 0.5614], ["N", 0.5, 0.0, 0.5614], ["N", 0.6667, 0.3333, 0.5614], ["N", 0.8333, 0.6667, 0.5614], ["N", 0.8333, 0.1667, 0.5614], ["Ga", 0.0, 0.5, 0.5172], ["Ga", 0.1667, 0.8333, 0.5172], ["Ga", 0.0, 0.0, 0.5172], ["Ga", 0.1667, 0.3333, 0.5172], ["Ga", 0.3333, 0.6667, 0.5172], ["Ga", 0.3333, 0.1667, 0.5172], ["Ga", 0.5, 0.5, 0.5172], ["Ga", 0.6667, 0.8333, 0.5172], ["Ga", 0.5, 0.0, 0.5172], ["Ga", 0.6667, 0.3333, 0.5172], ["Ga", 0.8333, 0.6667, 0.5172], ["Ga", 0.8333, 0.1667, 0.5172], ["N", 0.1667, 0.6667, 0.5027], ["N", 0.3333, 1.0, 0.5027], ["N", 0.1667, 0.1667, 0.5027], ["N", 0.3333, 0.5, 0.5027], ["N", 0.5, 0.8333, 0.5027], ["N", 0.5, 0.3333, 0.5027], ["N", 0.6667, 0.6667, 0.5027], ["N", 0.8333, 1.0, 0.5027], ["N", 0.6667, 0.1667, 0.5027], ["N", 0.8333, 0.5, 0.5027], ["N", 0.0, 0.8333, 0.5027], ["N", 1.0, 0.3333, 0.5027], ["Ga", 0.1667, 0.6667, 0.4584], ["Ga", 0.3333, 1.0, 0.4584], ["Ga", 0.1667, 0.1667, 0.4584], ["Ga", 0.3333, 0.5, 0.4584], ["Ga", 0.5, 0.8333, 0.4584], ["Ga", 0.5, 0.3333, 0.4584], ["Ga", 0.6667, 0.6667, 0.4584], ["Ga", 0.8333, 1.0, 0.4584], ["Ga", 0.6667, 0.1667, 0.4584], ["Ga", 0.8333, 0.5, 0.4584], ["Ga", 0.0, 0.8333, 0.4584], ["Ga", 1.0, 0.3333, 0.4584], ["N", 0.0, 0.5, 0.4439], ["N", 0.1667, 0.8333, 0.4439], ["N", 0.0, 0.0, 0.4439], ["N", 0.1667, 0.3333, 0.4439], ["N", 0.3333, 0.6667, 0.4439], ["N", 0.3333, 0.1667, 0.4439], ["N", 0.5, 0.5, 0.4439], ["N", 0.6667, 0.8333, 0.4439], ["N", 0.5, 0.0, 0.4439], ["N", 0.6667, 0.3333, 0.4439], ["N", 0.8333, 0.6667, 0.4439], ["N", 0.8333, 0.1667, 0.4439], ["Ga", 0.0, 0.5, 0.3997], ["Ga", 0.1667, 0.8333, 0.3997], ["Ga", 0.0, 0.0, 0.3997], ["Ga", 0.1667, 0.3333, 0.3997], ["Ga", 0.3333, 0.6667, 0.3997], ["Ga", 0.3333, 0.1667, 0.3997], ["Ga", 0.5, 0.5, 0.3997], ["Ga", 0.6667, 0.8333, 0.3997], ["Ga", 0.5, 0.0, 0.3997], ["Ga", 0.6667, 0.3333, 0.3997], ["Ga", 0.8333, 0.6667, 0.3997], ["Ga", 0.8333, 0.1667, 0.3997], ["N", 0.1667, 0.6667, 0.3852], ["N", 0.3333, 1.0, 0.3852], ["N", 0.1667, 0.1667, 0.3852], ["N", 0.3333, 0.5, 0.3852], ["N", 0.5, 0.8333, 0.3852], ["N", 0.5, 0.3333, 0.3852], ["N", 0.6667, 0.6667, 0.3852], ["N", 0.8333, 1.0, 0.3852], ["N", 0.6667, 0.1667, 0.3852], ["N", 0.8333, 0.5, 0.3852], ["N", 0.0, 0.8333, 0.3852], ["N", 1.0, 0.3333, 0.3852], ["H", 0.3333, 1.0, 0.3621], ["H", 0.1667, 0.1667, 0.3621], ["H", 0.3333, 0.5, 0.3621], ["H", 0.5, 0.8333, 0.3621], ["H", 0.6667, 0.6667, 0.3621], ["H", 0.6667, 0.1667, 0.3621], ["H", 0.8333, 0.5, 0.3621], ["H", 0.0, 0.8333, 0.3621], ["H", 1.0, 0.3333, 0.3621], ["Ga", 0.998, 0.5019, 0.9986], ["Ga", 0.1663, 0.8395, 0.0019], ["Ga", 0.9992, 0.005, 0.9986], ["Ga", 0.1658, 0.3345, 0.9991], ["Ga", 0.3324, 0.6683, 0.0029], ["Ga", 0.3333, 0.1709, 0.9986], ["Ga", 0.4979, 0.4993, 0.0005], ["Ga", 0.6658, 0.8358, 0.999], ["Ga", 0.5002, 0.0024, 0.0002], ["Ga", 0.6657, 0.3353, 0.9997], ["Ga", 0.8314, 0.6702, 0.0016], ["Ga", 0.8346, 0.1712, 0.9989], ["N", 0.1649, 0.6702, 0.0144], ["N", 0.3348, 0.0042, 0.0144], ["N", 0.166, 0.1686, 0.0144], ["N", 0.3309, 0.5004, 0.0149], ["N", 0.4997, 0.8365, 0.0147], ["N", 0.4996, 0.3338, 0.015], ["N", 0.6636, 0.669, 0.0151], ["N", 0.8323, 0.0034, 0.0138], ["N", 0.6676, 0.169, 0.0141], ["N", 0.8325, 0.5025, 0.0144], ["N", 0.9988, 0.8377, 0.0145], ["N", 0.0008, 0.3368, 0.0139], ["Ga", 0.1657, 0.6666, 0.0588], ["Ga", 0.3342, 0.0014, 0.0586], ["Ga", 0.1667, 0.1669, 0.0582], ["Ga", 0.3328, 0.4991, 0.0589], ["Ga", 0.5009, 0.8344, 0.0588], ["Ga", 0.4999, 0.3331, 0.0587], ["Ga", 0.6658, 0.667, 0.0588], ["Ga", 0.8335, 0.0007, 0.0581], ["Ga", 0.6673, 0.1673, 0.0584], ["Ga", 0.8332, 0.5, 0.0585], ["Ga", 0.9996, 0.8344, 0.0588], ["Ga", 0.0004, 0.3337, 0.0581], ["N", 0.0, 0.5, 0.0732], ["N", 0.1667, 0.8333, 0.0732], ["N", 0.0, 0.0, 0.0732], ["N", 0.1667, 0.3333, 0.0732], ["N", 0.3333, 0.6667, 0.0732], ["N", 0.3333, 0.1667, 0.0732], ["N", 0.5, 0.5, 0.0732], ["N", 0.6667, 0.8333, 0.0732], ["N", 0.5, 0.0, 0.0732], ["N", 0.6667, 0.3333, 0.0732], ["N", 0.8333, 0.6667, 0.0732], ["N", 0.8333, 0.1667, 0.0732], ["Ga", 0.0, 0.5, 0.1175], ["Ga", 0.1667, 0.8333, 0.1175], ["Ga", 0.0, 0.0, 0.1175], ["Ga", 0.1667, 0.3333, 0.1175], ["Ga", 0.3333, 0.6667, 0.1175], ["Ga", 0.3333, 0.1667, 0.1175], ["Ga", 0.5, 0.5, 0.1175], ["Ga", 0.6667, 0.8333, 0.1175], ["Ga", 0.5, 0.0, 0.1175], ["Ga", 0.6667, 0.3333, 0.1175], ["Ga", 0.8333, 0.6667, 0.1175], ["Ga", 0.8333, 0.1667, 0.1175], ["N", 0.1667, 0.6667, 0.132], ["N", 0.3333, 1.0, 0.132], ["N", 0.1667, 0.1667, 0.132], ["N", 0.3333, 0.5, 0.132], ["N", 0.5, 0.8333, 0.132], ["N", 0.5, 0.3333, 0.132], ["N", 0.6667, 0.6667, 0.132], ["N", 0.8333, 1.0, 0.132], ["N", 0.6667, 0.1667, 0.132], ["N", 0.8333, 0.5, 0.132], ["N", 0.0, 0.8333, 0.132], ["N", 1.0, 0.3333, 0.132], ["Ga", 0.1667, 0.6667, 0.1762], ["Ga", 0.3333, 1.0, 0.1762], ["Ga", 0.1667, 0.1667, 0.1762], ["Ga", 0.3333, 0.5, 0.1762], ["Ga", 0.5, 0.8333, 0.1762], ["Ga", 0.5, 0.3333, 0.1762], ["Ga", 0.6667, 0.6667, 0.1762], ["Ga", 0.8333, 1.0, 0.1762], ["Ga", 0.6667, 0.1667, 0.1762], ["Ga", 0.8333, 0.5, 0.1762], ["Ga", 0.0, 0.8333, 0.1762], ["Ga", 1.0, 0.3333, 0.1762], ["N", 0.0, 0.5, 0.1907], ["N", 0.1667, 0.8333, 0.1907], ["N", 0.0, 0.0, 0.1907], ["N", 0.1667, 0.3333, 0.1907], ["N", 0.3333, 0.6667, 0.1907], ["N", 0.3333, 0.1667, 0.1907], ["N", 0.5, 0.5, 0.1907], ["N", 0.6667, 0.8333, 0.1907], ["N", 0.5, 0.0, 0.1907], ["N", 0.6667, 0.3333, 0.1907], ["N", 0.8333, 0.6667, 0.1907], ["N", 0.8333, 0.1667, 0.1907], ["Ga", 0.0, 0.5, 0.235], ["Ga", 0.1667, 0.8333, 0.235], ["Ga", 0.0, 0.0, 0.235], ["Ga", 0.1667, 0.3333, 0.235], ["Ga", 0.3333, 0.6667, 0.235], ["Ga", 0.3333, 0.1667, 0.235], ["Ga", 0.5, 0.5, 0.235], ["Ga", 0.6667, 0.8333, 0.235], ["Ga", 0.5, 0.0, 0.235], ["Ga", 0.6667, 0.3333, 0.235], ["Ga", 0.8333, 0.6667, 0.235], ["Ga", 0.8333, 0.1667, 0.235], ["N", 0.1667, 0.6667, 0.2495], ["N", 0.3333, 1.0, 0.2495], ["N", 0.1667, 0.1667, 0.2495], ["N", 0.3333, 0.5, 0.2495], ["N", 0.5, 0.8333, 0.2495], ["N", 0.5, 0.3333, 0.2495], ["N", 0.6667, 0.6667, 0.2495], ["N", 0.8333, 1.0, 0.2495], ["N", 0.6667, 0.1667, 0.2495], ["N", 0.8333, 0.5, 0.2495], ["N", 0.0, 0.8333, 0.2495], ["N", 1.0, 0.3333, 0.2495], ["H", 0.3333, 1.0, 0.2725], ["H", 0.1667, 0.1667, 0.2725], ["H", 0.3333, 0.5, 0.2725], ["H", 0.5, 0.8333, 0.2725], ["H", 0.6667, 0.6667, 0.2725], ["H", 0.6667, 0.1667, 0.2725], ["H", 0.8333, 0.5, 0.2725], ["H", 0.0, 0.8333, 0.2725], ["H", 1.0, 0.3333, 0.2725], ["O", 0.3229, 0.6853, 0.6755], ["O", 0.3597, 0.7954, 0.8416], ["O", 0.4987, 0.9795, 0.6797], ["N", 0.8211, 0.8051, 0.7325], ["O", 0.9659, 0.2054, 0.738], ["Hf", 0.482, 0.3337, 0.7078], ["O", 0.3385, 0.3569, 0.8501], ["Hf", 0.3203, 0.5047, 0.7501], ["O", 0.7036, 0.0201, 0.8441], ["O", 0.8089, 0.6762, 0.9598], ["N", 0.0048, 0.5193, 0.6763], ["O", 0.8001, 0.3209, 0.7288], ["O", 0.8288, 0.6679, 0.6763], ["Hf", 0.8203, 0.6359, 0.7567], ["O", 0.5079, 0.1454, 0.726], ["O", 0.4957, 0.6477, 0.8532], ["Hf", 0.3257, 0.637, 0.8766], ["Hf", 0.1551, 0.6552, 0.7022], ["Hf", 0.6128, 0.6729, 0.8172], ["O", 0.218, 0.7299, 0.787], ["O", 0.9965, 0.8205, 0.7816], ["N", 0.6781, 0.0084, 0.7364], ["N", 0.9953, 0.0056, 0.9552], ["Hf", 0.3311, 0.2124, 0.8775], ["O", 0.1145, 0.8418, 0.8433], ["Hf", 0.6217, 0.1545, 0.7654], ["O", 0.9732, 0.8304, 0.9036], ["Hf", 0.4815, 0.6551, 0.9362], ["Hf", 0.8376, 0.67, 0.8764], ["O", 0.633, 0.5165, 0.8491], ["Al", 0.5115, 0.523, 0.8775], ["O", 0.8065, 0.2156, 0.7843], ["O", 0.3528, 0.3557, 0.7361], ["N", 0.4904, 0.6761, 0.7267], ["O", 0.3262, 0.0346, 0.902], ["N", 0.6671, 0.3357, 0.956], ["Hf", 0.9624, 0.3729, 0.7617], ["Al", 0.4752, 0.7996, 0.6966], ["O", 0.1877, 0.8462, 0.6782], ["O", 0.1524, 0.5156, 0.7334], ["O", 0.9818, 0.6603, 0.7244], ["Hf", 0.0337, 0.1789, 0.6969], ["N", 0.4303, 0.6398, 0.7889], ["Al", 0.3016, 0.8913, 0.7613], ["Hf", 0.0018, 0.1808, 0.9271], ["N", 0.8974, 0.5151, 0.7837], ["N", 0.1766, 0.1792, 0.9068], ["O", 0.973, 0.049, 0.7919], ["O", 0.623, 0.8073, 0.6755], ["Hf", 0.733, 0.4345, 0.8181], ["O", 0.2667, 0.0048, 0.7845], ["O", 0.5105, 0.017, 0.9573], ["Hf", 0.6999, 0.1451, 0.7002], ["Hf", 0.0412, 0.7075, 0.8078], ["Hf", 0.6685, 0.5122, 0.9366], ["O", 0.9572, 0.3116, 0.9008], ["O", 0.8956, 0.5972, 0.8404], ["Hf", 0.6391, 0.9796, 0.9254], ["O", 0.0647, 0.0395, 0.7395], ["O", 0.8467, 0.1918, 0.9563], ["O", 0.7997, 0.7997, 0.8429], ["Al", 0.3208, 0.3384, 0.9366], ["N", 0.4846, 0.4878, 0.9576], ["N", 0.6577, 0.1631, 0.9049], ["N", 0.8566, 0.1589, 0.6766], ["N", 0.6548, 0.8374, 0.956], ["O", 0.7052, 0.8682, 0.7907], ["O", 0.2242, 0.9327, 0.7294], ["O", 0.2371, 0.1985, 0.8009], ["O", 0.1685, 0.3226, 0.9569], ["Hf", 0.0259, 0.8771, 0.7099], ["O", 0.3287, 0.671, 0.9598], ["Hf", 0.7971, 0.1901, 0.8696], ["O", 0.3627, 0.1521, 0.6793], ["O", 0.1422, 0.3924, 0.7835], ["Hf", 0.5064, 0.1689, 0.9329], ["Al", 0.3711, 0.1534, 0.807], ["O", 0.6723, 0.3103, 0.6763], ["Hf", 0.1692, 0.3209, 0.8236], ["N", 0.0023, 0.5128, 0.9558], ["Al", 0.1188, 0.0303, 0.7783], ["Hf", 0.1705, 0.683, 0.9396], ["Hf", 0.2782, 0.8889, 0.8659], ["Hf", 0.8467, 0.9886, 0.8287], ["O", 0.3699, 0.8226, 0.7295], ["N", 0.6756, 0.4999, 0.7266], ["N", 0.6666, 0.6529, 0.9046], ["Hf", 0.8577, 0.9967, 0.753], ["O", 0.1695, 0.8471, 0.9585], ["O", 0.2126, 0.5222, 0.8374], ["N", 0.5154, 0.4807, 0.6778], ["O", 0.1777, 0.3335, 0.6754], ["O", 0.4763, 0.9623, 0.7787], ["Hf", 0.8247, 0.4907, 0.6962], ["Al", 0.3072, 0.6683, 0.8119], ["Hf", 0.8462, 0.364, 0.9305], ["O", 0.4885, 0.3428, 0.9044], ["O", 0.5505, 0.2532, 0.7951], ["Hf", 0.8258, 0.8494, 0.9304], ["O", 0.6809, 0.5732, 0.7914], ["N", 0.0173, 0.0007, 0.6782], ["Hf", 0.5348, 0.8252, 0.7603], ["N", 0.8245, 0.0121, 0.9065], ["N", 0.3572, 0.504, 0.9042], ["N", 0.3305, 0.1712, 0.9555], ["O", 0.4895, 0.8061, 0.9047], ["O", 0.7618, 0.312, 0.8448], ["Al", 0.3571, 0.0055, 0.6997], ["O", 0.3633, 0.0999, 0.8449], ["Hf", 0.1614, 0.0069, 0.933], ["O", 0.815, 0.5088, 0.9053], ["O", 0.9896, 0.1883, 0.8444], ["N", 0.2029, 0.7142, 0.895], ["Hf", 0.6492, 0.6626, 0.7016]]}, "definitions": "The barrier for holes is the channel's valence edge less the insulator's, and that for electrons is the insulator's conduction edge less the channel's. By our own rule, the glass's valence edge passes over one filled level for every 20 anions, which in oxides usually puts it 0.2 to 0.7 eV under the highest, and with nitrogen can put it further. Its conduction edge passes over up to as many empty levels that are spread over fewer than ten atoms.", "run_times": ["r²SCAN and HSE06 on the channel's crystal (4 atoms): 11 s on 16 vCPUs (Intel Xeon).", "melt, quench and vibrations of the glass with PET-MAD, 6 runs (106 atoms): 945 to 2,847 s each on 4 vCPUs (AMD EPYC, Intel Xeon).", "r²SCAN relaxation of the glass in the DFT code, 6 runs (106 atoms): 215 to 670 s each on 16 vCPUs (AMD EPYC, Intel Xeon).", "levels of the glass in the DFT code, once with HSE06 and twice with dielectric-dependent PBE0, 6 runs (106 atoms): 436 to 1,176 s each on 16 vCPUs (AMD EPYC, Intel Xeon).", "melt and quench of the insulator on the channel with PET-MAD, 10 runs (282 atoms): 505 to 1,475 s each on 16 vCPUs (AMD EPYC, Intel Xeon).", "r²SCAN relaxation of the stack in the DFT code, 10 runs (372 atoms): 505 to 1,311 s each on 16 vCPUs (Intel Xeon)."]}